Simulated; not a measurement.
{"material": "Nb₃Au₂ on BP(001)", "family": "metallic compounds on III–V and II–VI semiconductors", "design": {"semiconductor": "BP", "face": "(001)", "contact": "Nb3Au2"}, "name": "Nb₃Au₂ on BP(001)", "semiconductor": "BP", "semiconductor_face": "(001)", "contact": "Nb3Au2", "contact_structure": "relaxed from COD 1510447", "contact_space_group": "I4/mmm", "spin": "none, so any magnetic order is left out", "terminating_element": null, "segregated_element": null, "method": "Periodic cells of alternating semiconductor and contact, each with two interfaces and its own orientation of the contact, which takes the strain. The learned potential PET-MAD chose each cell's endings and arrangement. Our DFT code then relaxed all but the semiconductor's middle in r²SCAN (PAW, 480 eV). A barrier joins r²SCAN's Fermi level to the bulk's HSE06 band edges through the electrostatic potential in that middle, with spin–orbit coupling in the valence edge. It and the interface energy are means of the cell's two interfaces. The interface energy is against the bulk semiconductor and the strained contact, whose strain energy is the learned potential's, at the chemical potentials given, which are in the middle of any range that is left free, and against the pure element for any added atoms. That with no reservoir has each cell at the potentials that favour it least, of those that the two crystals allow. A relaxation has settled once its forces are under 0.12 eV/Å and the next step promises under 0.03 eV, or once they are under 0.35 eV/Å and two steps have gained under 0.03 eV.", "check_against_measurements": {"summary": "This method failed its comparison with measurements on such contacts. Against 47 published barriers of cleanly laid contacts on III–V crystals, nearly all pure metals and two on an antimony-covered face, it was 0.30 eV off (root mean square), and 0.19 eV too low on average. The difference between two contacts on one crystal was 0.22 eV off, which is worse than the 0.17 eV of predicting none, though the difference between two semiconductors under one metal did beat that. These compounds, the ordered alloys and interface energies are unchecked. So these values are this method's, and aren't known to be a real contact's.", "properties": {}}, "notes": ["with one cell, the barrier is that of the arrangement found, and another search could give a different one", "every interface is clean and at 0 K; the search lets the outer 3 to 4 Å of each crystal mix, which for a reactive metal can take up most or all of the contact, as that may be only 11 Å thick", "the search is short and can miss the lowest arrangement, and the barriers have no image lowering or band bending", "the k-mesh is shifted to leave out the zone's centre, so states at a band's very edge aren't sampled; a negative barrier means that the Fermi level lies in the band, and its size is rough", "VASP supplied the band edges' small steps from the k-mesh to the true extrema, and the spin–orbit shift"], "caution": "Some of these results are doubtful; see the notes after them.", "electron_barrier_eV": 0.37, "hole_barrier_eV": 1.58, "hse06_band_gap_eV": 1.95, "interface_energy_J_per_m2": 0.86, "interface_energy_with_no_reservoir_J_per_m2": 1.62, "values_are": "means over the cells", "cells_without_a_result": 0, "barrier_standard_error_eV": 0.14, "barrier_standard_error_is": "from the 0.14 eV by which such a contact's cells usually scatter", "chemical_potentials_against_the_elements_eV": {"B": -0.48, "P": -0.48, "Nb": -0.16, "Au": -0.24}, "cells": [{"contact_face": "(001)", "contact_strains_percent": [-5.8, -5.8], "area_angstrom2": 41.1, "formula": "Au8B36Nb24P40", "electron_barrier_eV": 0.37, "hole_barrier_eV": 1.58, "interface_energy_J_per_m2": 0.86, "k_mesh": [4, 4, 1], "largest_force_eV_per_angstrom": 0.055, "relaxation_settled": true, "thickest_mixed_layer_angstrom": 0.0, "contact_atoms": 32, "contact_atoms_over_3.6_angstrom_from_the_semiconductors": 16, "structure_from_the_learned_potential": {"lattice_angstrom": [[6.409, 0.0, 0.0], [0.0, 6.409, 0.0], [3.206, -3.186, 34.518]], "species": ["Nb", "Nb", "Nb", "Nb", "Nb", "Nb", "Nb", "Nb", "Nb", "Nb", "Nb", "Nb", "P", "P", "P", "P", "B", "B", "B", "B", "P", "P", "P", "P", "B", "B", "B", "B", "P", "P", "P", "P", "B", "B", "B", "B", "P", "P", "P", "P", "B", "B", "B", "B", "P", "P", "P", "P", "B", "B", "B", "B", "P", "P", "P", "P", "B", "B", "B", "B", "P", "P", "P", "P", "B", "B", "B", "B", "P", "P", "P", "P", "B", "B", "B", "B", "P", "P", "P", "P", "B", "B", "B", "B", "P", "P", "P", "P", "Nb", "Nb", "Nb", "Nb", "Nb", "Nb", "Nb", "Nb", "Nb", "Nb", "Nb", "Nb", "Au", "Au", "Au", "Au", "Au", "Au", "Au", "Au"], "cartesian_positions_angstrom": [[6.403, 4.779, -14.705], [3.198, 4.779, -14.705], [6.403, 1.575, -14.705], [3.198, 1.575, -14.705], [1.598, 3.182, -13.086], [4.802, 3.182, -13.086], [4.802, 6.386, -13.086], [1.598, 6.386, -13.086], [6.405, 4.785, -11.372], [3.2, 4.785, -11.372], [6.405, 1.58, -11.372], [3.2, 1.58, -11.372], [1.6, 3.186, -10.28], [1.6, 6.391, -10.28], [4.805, 6.391, -10.28], [4.805, 3.186, -10.28], [0.002, 3.204, -9.069], [3.206, 3.204, -9.069], [3.206, 6.409, -9.069], [0.002, 6.408, -9.069], [6.41, 1.601, -7.928], [3.207, 4.806, -7.927], [3.207, 1.601, -7.927], [6.41, 4.806, -7.927], [4.808, 1.603, -6.8], [1.604, 4.808, -6.802], [1.604, 1.603, -6.802], [4.808, 4.808, -6.8], [1.604, 0.0, -5.667], [1.603, 3.205, -5.667], [4.808, 0.001, -5.665], [4.808, 3.206, -5.666], [3.205, 3.205, -4.534], [3.205, 0.001, -4.534], [6.411, 3.206, -4.533], [6.411, 0.001, -4.534], [3.205, 4.807, -3.399], [3.205, 1.602, -3.399], [6.409, 4.807, -3.399], [6.409, 1.602, -3.399], [4.807, 1.602, -2.266], [4.807, 4.807, -2.266], [1.602, 1.602, -2.266], [1.602, 4.807, -2.266], [4.807, 3.205, -1.133], [4.807, 0.0, -1.133], [1.602, 3.205, -1.133], [1.602, 0.0, -1.133], [0.0, 0.0, 0.0], [0.0, 3.205, 0.0], [3.205, 0.0, 0.0], [3.205, 3.205, 0.0], [0.0, 1.602, 1.133], [0.0, 4.807, 1.133], [3.205, 1.602, 1.133], [3.205, 4.807, 1.133], [1.602, 4.807, 2.266], [1.602, 1.602, 2.266], [4.807, 4.807, 2.266], [4.807, 1.602, 2.266], [1.602, 0.0, 3.399], [1.602, 3.205, 3.399], [4.807, 0.0, 3.399], [4.807, 3.205, 3.399], [3.204, 3.204, 4.534], [3.204, -0.001, 4.534], [-0.0, 3.205, 4.534], [-0.0, -0.001, 4.534], [3.204, 4.806, 5.668], [3.204, 1.601, 5.666], [-0.001, 4.806, 5.668], [-0.001, 1.601, 5.666], [4.806, 1.603, 6.801], [4.806, 4.807, 6.803], [1.602, 1.603, 6.802], [1.602, 4.807, 6.803], [1.601, 3.204, 7.927], [1.601, 6.41, 7.928], [4.805, 6.409, 7.928], [4.805, 3.204, 7.928], [6.407, 0.002, 9.07], [3.202, 3.207, 9.07], [3.202, 0.002, 9.07], [6.407, 3.207, 9.07], [3.198, 1.602, 10.282], [6.402, 4.807, 10.282], [6.402, 1.602, 10.282], [3.198, 4.807, 10.282], [4.799, 0.001, 11.382], [4.799, 3.205, 11.382], [1.594, 0.001, 11.382], [1.594, 3.205, 11.382], [6.402, 4.803, 13.1], [3.197, 1.598, 13.099], [3.197, 4.803, 13.1], [6.402, 1.598, 13.099], [4.799, 6.402, 14.723], [1.595, 6.402, 14.723], [4.799, 3.198, 14.723], [1.595, 3.198, 14.723], [6.403, 4.799, 16.386], [6.403, 1.594, 16.386], [3.198, 4.799, 16.386], [3.198, 1.594, 16.386], [1.596, 3.194, 18.146], [1.596, 6.399, 18.146], [4.801, 3.194, 18.146], [4.801, 6.399, 18.146]]}, "structure_relaxed_in_r2scan": {"lattice_angstrom": [[6.409, 0.0, 0.0], [0.0, 6.409, 0.0], [3.204, -3.197, 34.431]], "species": ["Nb", "Nb", "Nb", "Nb", "Nb", "Nb", "Nb", "Nb", "Nb", "Nb", "Nb", "Nb", "P", "P", "P", "P", "B", "B", "B", "B", "P", "P", "P", "P", "B", "B", "B", "B", "P", "P", "P", "P", "B", "B", "B", "B", "P", "P", "P", "P", "B", "B", "B", "B", "P", "P", "P", "P", "B", "B", "B", "B", "P", "P", "P", "P", "B", "B", "B", "B", "P", "P", "P", "P", "B", "B", "B", "B", "P", "P", "P", "P", "B", "B", "B", "B", "P", "P", "P", "P", "B", "B", "B", "B", "P", "P", "P", "P", "Nb", "Nb", "Nb", "Nb", "Nb", "Nb", "Nb", "Nb", "Nb", "Nb", "Nb", "Nb", "Au", "Au", "Au", "Au", "Au", "Au", "Au", "Au"], "cartesian_positions_angstrom": [[6.406, 4.796, -14.719], [3.201, 4.796, -14.719], [6.406, 1.592, -14.719], [3.201, 1.592, -14.719], [1.6, 3.194, -13.116], [4.805, 3.194, -13.116], [4.805, 6.399, -13.116], [1.6, 6.399, -13.116], [6.407, 4.796, -11.501], [3.202, 4.796, -11.501], [6.407, 1.592, -11.501], [3.202, 1.592, -11.501], [1.601, 3.196, -10.298], [1.601, 6.401, -10.298], [4.806, 6.401, -10.298], [4.806, 3.196, -10.298], [-0.0, 3.203, -9.098], [3.204, 3.203, -9.098], [3.204, 6.408, -9.098], [-0.0, 6.408, -9.098], [6.409, 1.601, -7.95], [3.204, 4.806, -7.95], [3.204, 1.601, -7.95], [6.409, 4.806, -7.95], [4.806, 1.602, -6.811], [1.602, 4.806, -6.811], [1.602, 1.602, -6.811], [4.806, 4.806, -6.811], [1.602, -0.0, -5.673], [1.602, 3.204, -5.672], [4.807, -0.0, -5.673], [4.807, 3.204, -5.673], [3.205, 3.204, -4.536], [3.205, -0.0, -4.536], [6.409, 3.204, -4.536], [6.409, -0.0, -4.536], [3.205, 4.807, -3.399], [3.205, 1.602, -3.399], [6.409, 4.807, -3.399], [6.409, 1.602, -3.399], [4.807, 1.602, -2.266], [4.807, 4.807, -2.266], [1.602, 1.602, -2.266], [1.602, 4.807, -2.266], [4.807, 3.205, -1.133], [4.807, 0.0, -1.133], [1.602, 3.205, -1.133], [1.602, 0.0, -1.133], [0.0, 0.0, 0.0], [0.0, 3.205, 0.0], [3.205, 0.0, 0.0], [3.205, 3.205, 0.0], [0.0, 1.602, 1.133], [0.0, 4.807, 1.133], [3.205, 1.602, 1.133], [3.205, 4.807, 1.133], [1.602, 4.807, 2.266], [1.602, 1.602, 2.266], [4.807, 4.807, 2.266], [4.807, 1.602, 2.266], [1.602, 0.0, 3.399], [1.602, 3.205, 3.399], [4.807, 0.0, 3.399], [4.807, 3.205, 3.399], [3.204, 3.204, 4.537], [3.204, 0.0, 4.537], [-0.0, 3.205, 4.537], [-0.0, -0.0, 4.537], [3.205, 4.807, 5.674], [3.205, 1.602, 5.674], [0.0, 4.807, 5.674], [-0.0, 1.602, 5.674], [4.807, 1.602, 6.812], [4.807, 4.807, 6.812], [1.602, 1.602, 6.812], [1.602, 4.807, 6.812], [1.602, 3.204, 7.952], [1.602, 6.409, 7.952], [4.807, 6.409, 7.952], [4.807, 3.205, 7.952], [6.409, -0.0, 9.101], [3.205, 3.204, 9.101], [3.205, -0.0, 9.101], [6.409, 3.204, 9.101], [3.202, 1.601, 10.301], [6.407, 4.806, 10.301], [6.407, 1.601, 10.301], [3.202, 4.806, 10.301], [4.804, -0.002, 11.504], [4.804, 3.203, 11.504], [1.599, -0.002, 11.504], [1.599, 3.203, 11.504], [6.406, 4.805, 13.12], [3.201, 1.6, 13.12], [3.201, 4.805, 13.12], [6.406, 1.6, 13.12], [4.803, 6.406, 14.724], [1.599, 6.406, 14.724], [4.803, 3.202, 14.724], [1.599, 3.202, 14.724], [6.406, 4.804, 16.348], [6.406, 1.599, 16.348], [3.201, 4.804, 16.348], [3.201, 1.599, 16.348], [1.599, 3.201, 18.087], [1.599, 6.406, 18.087], [4.803, 3.201, 18.087], [4.803, 6.406, 18.087]]}}], "notes_on_the_results": {"notes": ["in cell 1 the two interfaces together are rich in the semiconductor's anions, as the search could choose among a face's endings and add atoms; a real contact with fewer to draw on could have another barrier", "the search could add or remove atoms at the chemical potentials given, as if from a reservoir, and the interface energy includes what that gained; had the two crystals been their only source, with pure elements left over, the same cells would give 1.62 J/m², or less if those elements reacted in turn"]}, "run_times": ["structure search with the learned potential PET-MAD, 3 runs (108 to 142 atoms): 495 to 740 s each on 16 vCPUs (AMD EPYC).", "r²SCAN relaxation in our DFT code (108 atoms): 71 s on 16 vCPUs (AMD EPYC).", "r²SCAN single point in our DFT code (108 atoms): 158 s on 16 vCPUs (AMD EPYC)."]}